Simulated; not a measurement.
{"formula": "BaNiF4", "space_group": "Cmc2_1", "property": "orbital make-up of the electronic states", "method": {"name": "r²SCAN+U (U = 2.4 eV on Ni), with Löwdin's projections of the states", "program": "our DFT code", "known_error": "In our tests on eleven compounds of Cr to Ni, VASP's U, which acts on other orbitals than our DFT code's, gave the d states 1 to 9 points more of the valence edge, in one made the lowest empty state another band's, and moved the d states' centre up by up to 0.4 eV and the anion's p down by up to 0.6 in the five where those were compared, while another choice of orbitals often changes a share by 10 to 60% of itself."}, "notes": ["Our DFT code projects the states on free atoms' orbitals, made orthogonal by Löwdin's method, and our own script averages over energy, so counts and shares are approximate.", "A shell's centre is the mean energy of the middle 80% of its filled states, over all its element's atoms, and its marks are the means around their 10% and 90% points. Its count includes its share of the bonds, so a formally empty shell has one too.", "What a shell has below the lowest energy that is counted, as in the 2s bands of N, O and F, is left out, so its count can be short.", "Energies are from the valence-band top, and states are counted down to −12 eV, or −17 for Ba 5p. A shell may have gaps between its marks, so its centre is a mean and needn't be a level. Weight in a distant band can pull a mark far out, and the centre too.", "The U lowers the filled states of the shell that it acts on and raises the empty ones, so these figures depend on its size.", "The shares of the highest filled and the lowest empty state are means over any states that are degenerate with them. Those within 0.3 eV can differ, since a flatter band nearby can outweigh that state.", "The rest of the states lies in shells that aren't named, such as most elements' outer s, or in no orbital, as between the atoms. Most metals' empty p shells aren't projected on, so their neighbours' counts and shares take in part of that weight.", "The empty d shell of Ba is projected on for the shares, and not for the counts.", "The d shell of Ba is wide enough to take in part of the neighbours' states, so its weight in the filled states can be too high.", "These states are calculated without spin–orbit coupling, which would split Ba 5p.", "The remaining notes are on the crystal's structure and ground state.", "In our tests on five chlorides and bromides, the gap in r²SCAN with a U was up to 1.5 eV too narrow. We have tested no fluoride, whose gap may be several eV too narrow.", "r²SCAN+U can choose the wrong magnetic order, or give one to a crystal that really has none."], "structure": {"cell": {"a": 4.171, "b": 14.468, "c": 5.801}, "sites": [["Ba", "4a", 0, 0.1453, 0], ["Ni", "4a", 0, 0.4117, 0.0376], ["F", "4a", 0, 0.0802, 0.542], ["F", "4a", 0, 0.3014, 0.2374], ["F", "4a", 0, 0.3317, 0.7665], ["F", "4a", 0, 0.4739, 0.3517]], "relaxed_in": "r²SCAN+U (U = 2.4 eV on Ni)", "starting_structure": "a measured one from the Crystallography Open Database"}, "values": {"filled_shells": {"Ba 5p": {"electrons_per_atom": 5.9, "centre_eV": -9.55, "lower_mark_eV": -9.7, "upper_mark_eV": -8.2}, "Ni 3d": {"electrons_per_atom": 8.1, "centre_eV": -1.62, "lower_mark_eV": -4.5, "upper_mark_eV": -0.2}, "F 2p": {"electrons_per_atom": 5.8, "centre_eV": -2.58, "lower_mark_eV": -4.4, "upper_mark_eV": -1.1}}, "shares_within_0.3_eV_of_the_valence_band_top_percent": {"Ni 3d": 70, "F 2p": 29, "the rest": 1}, "shares_within_0.3_eV_of_the_conduction_band_bottom_percent": {"Ni 3d": 88, "F 2p": 7, "Ba 5d": 1, "the rest": 4}, "shares_of_the_highest_filled_state_percent": {"Ni 3d": 60, "F 2p": 39, "the rest": 1}, "shares_of_the_lowest_empty_state_percent": {"Ni 3d": 87, "F 2p": 6, "Ba 5d": 2, "the rest": 5}}, "ground_state": {"method": "r²SCAN+U", "program": "our DFT code", "energy_above_hull_meV_per_atom": 2, "magnetic_order": "antiferromagnetic"}, "notes_on_the_results": {"notes": ["The highest energy at which Ba 5p holds most of the states is −9.28 eV, and the next band begins 3.95 eV above that."]}, "run_times": {"this_property": ["Our DFT code, r²SCAN+U single point with density of states, 2 runs (24 atoms, 60 k-points, 560-point k-mesh for the density of states, spin-polarised): 3.5 to 3.9 min each on 16 vCPUs.", "Of these, the runs added for the analysis of the shells used 62 vCPU-minutes.", "Of these, the runs added for the analysis of the band edges used 55 vCPU-minutes."]}}